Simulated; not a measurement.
{"what": "the Si 2p and O 1s XPS lines at a defect", "defect": "a dangling bond on Si, backed by three O", "place": "4.8 Å into the amorphous SiO₂ from interface 2, Si(111) under SiO₂", "stack": "SiO₂ on Si(111)", "series": ["XPS lines: the dangling bonds of one stack, in a stack of SiO₂ on Si(111)"], "model": "The clean cell has 273 atoms and is 11.5 × 13.3 Å in the plane. It repeats 18 Å of Si and 12 Å of amorphous SiO₂, with no vacuum. In the plane the Si has r²SCAN's lattice constant (a = 5.444 Å). The film is one small, fully bonded network of about 2.3 g/cm³, which stands in for the glass. The channel's atoms with one, two and three bonds to O number 10, 1 and 0 at interface 1, and 10, 0 and 0 at interface 2. The cell is one of 48 networks that were annealed by switching bonds under a model of springs, with six H atoms on chosen sorts of site. The learned potential PET-MAD relaxed the lowest, and r²SCAN chose among eight for a low energy, a clean gap, a small field in the channel and a usual density. The cell was aged until 47 anneals and pushes with PET-MAD proposed nothing that r²SCAN put 0.01 eV lower. r²SCAN then relaxed its atoms and its period. A real interface has many local structures, and this is only one.", "method": "XPS binding energies by ΔSCF in VASP 6.6.1, with plane waves to 420 eV and PAW potentials, in the screened hybrid HSE06, the meta-GGA r²SCAN and the GGA PBEsol, each self-consistent. A binding energy is the total energy with one core electron taken from one atom, less the ground state's, with the atoms held. The valence electrons relax about the hole. The hole is spherical and has no spin, and the other core electrons are frozen, so there are no multiplets, spin–orbit splittings, satellites or widths. The structures were relaxed beforehand in our DFT code's HSE06. The runs have the one k-point (¼, ¼, ¼). The electron leaves the cell, and the hole's periodic images are removed by this study's own solution of Komsa and Pasquarello's model, with the layers' calculated optical permittivities. That leaves a lone hole at its nearest interface, with the thick layer on each side going on for ever, and with any layer of under 8.5 Å between them as it is. No layer has free carriers. The defect has the lowest form that a search found near its site, from starts that were built by rule or proposed by learned potentials. It's named as it was built, and its bonds show what it became. Only a few of the added and near atoms have a hole. Most near ones were picked for a bond to an added atom or for the largest change of their potential in our DFT code, so they aren't typical. Each charge has the spin that a search for lower electronic states found in our DFT code, and keeps it with the hole. Of the charges that stayed at the defect, those given are up to three that HSE06 has lowest as the Fermi level crosses the gap of Si, with the one at its top, and the neutral one of a bare O vacancy. None under −4 was tried, and those over +4 only for some impurities and added protons. The defect's own images are removed by that model too, with static permittivities, and its cell is lined up with the clean stack at the far atoms. The PAW files are H, O and Si_GW. VASP's warning from BRMIX comes once, as a charged cell's run starts from neutral atoms' densities, and is harmless there. Where mixing didn't settle, a run went on by direct minimisation, and any error from FEXCP is that first try's.", "known_errors": "Against measurements, this study's HSE06 values (r²SCAN's at metals) were off on average by 0.32 eV (28.4%) in 55 shifts of atoms at interfaces or defects (with the right sign in 50 of the 51 of 0.3 eV or more), 0.33 eV (12.1%) in 16 shifts between layers (with the right sign in 16 of the 16 of 0.3 eV or more) and 0.42 eV (42% of a typical shift of 1 eV) in 38 lines counted from another element's or from a metal's Fermi level. Our marks are 25% with nine right signs in ten for each of the first two groups, and 0.5 eV for the third. By those, the first misses. Without GeO₂'s values, whose miss led us to change Ge's PAW file, the first group was 0.29 eV (26.6%) off, and the first misses. 49 more measured values have no calculated one. A measured peak's assignment to a bonding is itself often inferred, and some were measured on another shell, as Ga's and Ge's 3d. Of the shifts in the first two groups, Si's 36 were 0.20 eV (10.8%) off; O's 12 were 0.50 eV (32.1%) off. As a test of the frozen core, HSE06's shifts between gas molecules were set against all-electron ΔSCF in PySCF: Si 2p was, on average over 5 shifts, 0.26 eV (12%) too large; O 1s was, on average over 15 shifts, 0.02 eV (1%) off. In r²SCAN, a cell of twice the area moved six shifts in three clean stacks by up to 0.04 eV (4% of a shift of 1 eV), and a 4 × 4 mesh of k-points by up to 0.01. A shift between two layers includes this model's interface dipole. Its error can only be judged from the band offsets, which have the functional's own error too. In our DFT code's HSE06 its barrier for holes from Si into amorphous SiO₂, as a mean over its interfaces, is 0.90 eV (20%) under the median of 4 laboratories' measurements. Over this study's defects the size checks average 0.02, 0.03 and 0.07 eV at charges 0, ±1 and ±2 (about 9, 3 and 6% of the initial-state changes), though far-reaching forms have none. At ±3 and ±4, where few have one, the correction for the defect's images averages 0.4 eV (25%). No higher charge has one, so those are the least sure. ", "notes": ["An unpaired electron splits the lines of the atoms that it lies on, and the values are of the mean.", "No value is given where a run didn't converge or gave no result. That is so in HSE06 for Si150 in charge +1 and O242 in charge +1.", "No value is given where the hole pulls an empty level under the filled ones, and draws electrons into it, which sudden photoemission need not do. That is so in r²SCAN and PBEsol for Si150 in charge +1, O242 in charge +1, Si150 in charge 0 and O242 in charge 0.", "No value is given where it wasn't run, as r²SCAN's hole had drawn electrons into an empty level. That is so in HSE06 for Si150 in charge 0."], "conventions": "A shift is positive where the binding energy is higher, and counts from a layer's mean line in the clean stack: Si 2p from that of the Si and O 1s from that of the amorphous SiO₂. A mean line is that of the layer's regular inner atoms, with their mean initial state and the mean screening of up to three of them. A shift's initial-state part is that of the core's Kohn–Sham level in the ground state, and its final-state part is the rest, which comes from how the hole is screened. Each binding energy is calculated as a difference from the same line in a gas, and put on an absolute scale by the measured Si 2p at 107.3 eV in SiH₄ (as given in Ozaki, arXiv:1607.05544, 2016) and O 1s at 539.9 eV in H₂O (as given in Huang, J. Chem. Theory Comput., 20, 7990, 2024). A shift uses no measured value. The valence edge of Si is its bulk's, at the layer's middle in the clean stack, in each functional's own bands, and a crystal's includes spin–orbit coupling. Its distance from this cell's last filled level is our DFT code's, with r²SCAN's for PBEsol. A measurement from the Fermi level is higher by that level's height over the edge. An IAO charge is an atom's charge in our DFT code's intrinsic atomic orbitals, in HSE06, without the hole. Atoms keep their numbers in the clean stack. A depth counts from the plane that divides two layers, which an interface's own atoms can lie on either side of. Both interfaces are Si(111) under SiO₂. Added atoms follow the last. A change is an atom's binding energy with the defect, less its own in the clean stack. Places in Å count from the defect's centre, with z across the layers. A size check is what a cell of twice the area, relaxed again, would add to a line's initial-state part, going by the potential at that atom in our DFT code's HSE06. The values don't include it.", "mean_lines_of_the_clean_stack": [{"line": "Si 2p", "layer": "Si", "inner_atoms": 96, "of_which_a_hole_counts_in_the_mean": 1, "shift_eV": "the zero", "Si 2p binding energy from the valence edge of Si, eV": {"HSE06": 99.15, "r²SCAN": 99.3, "PBEsol": 99.62}, "standard_deviation_of_their_initial_state_shifts_in_PBEsol_eV": 0.06, "slope_of_the_layer's_initial_state_shifts_along_z_in_PBEsol_eV_per_nm": 0.0, "part of the line that is screening by the other layers, in the continuum model, eV": 0.03}, {"line": "Si 2p", "layer": "amorphous SiO₂", "inner_atoms": 20, "of_which_a_hole_counts_in_the_mean": 3, "shift_eV": {"HSE06": 3.85, "r²SCAN": 3.96, "PBEsol": 3.58}, "Si 2p binding energy from the valence edge of Si, eV": {"HSE06": 103.0, "r²SCAN": 103.26, "PBEsol": 103.21}, "standard_deviation_of_their_initial_state_shifts_in_PBEsol_eV": 0.15, "slope_of_the_layer's_initial_state_shifts_along_z_in_PBEsol_eV_per_nm": 0.16, "part of the line that is screening by the other layers, in the continuum model, eV": -0.21}, {"line": "O 1s", "layer": "amorphous SiO₂", "inner_atoms": 45, "of_which_a_hole_counts_in_the_mean": 3, "shift_eV": "the zero", "O 1s binding energy from the valence edge of Si, eV": {"HSE06": 532.16, "r²SCAN": 532.48, "PBEsol": 532.66}, "standard_deviation_of_their_initial_state_shifts_in_PBEsol_eV": 0.13, "slope_of_the_layer's_initial_state_shifts_along_z_in_PBEsol_eV_per_nm": 0.16, "part of the line that is screening by the other layers, in the continuum model, eV": -0.2}], "the_same_atoms_in_the_clean_stack": [{"atom": "Si150", "place": "4.8 Å into the amorphous SiO₂ from interface 2", "bonds_angstrom": {"H151": 1.461, "O254": 1.605, "O210": 1.619, "O242": 1.631}, "iao_charge": 1.57, "Si 2p shift, eV": {"HSE06": 3.16, "r²SCAN": 3.28, "PBEsol": 2.94}, "parts_of_PBEsol's_shift_eV": {"initial_state": 0.7, "final_state": 2.24}}, {"atom": "O242", "place": "4.4 Å into the amorphous SiO₂ from interface 2", "bonds_angstrom": {"Si176": 1.614, "Si150": 1.631}, "bond_angles_degrees": [121], "iao_charge": -0.93, "O 1s shift, eV": {"HSE06": -0.39, "r²SCAN": -0.39, "PBEsol": -0.38}, "parts_of_PBEsol's_shift_eV": {"initial_state": -0.2, "final_state": -0.18}}], "with_the_defect": [{"charge": "+1", "net_spin_moment_mu_B": 0, "Fermi levels at which our DFT code's HSE06 has it lowest of the charges that stayed at the defect, in eV over the valence edge of Si where that layer comes nearest, in a gap of 1.13 eV": [0.0, 0.01], "place": "4.5 Å into the amorphous SiO₂ from interface 2", "atoms_with_a_hole": [{"atom": "Si150", "which": "0.0 Å from the defect's centre", "place": "4.5 Å into the amorphous SiO₂ from interface 2", "bonds_angstrom": {"O254": 1.546, "O210": 1.554, "O242": 1.558}, "bond_angles_degrees": [115, 122, 123], "iao_charge": 1.91, "size_check_eV": 0.01}, {"atom": "O242", "which": "1.6 Å from the defect's centre", "place": "4.3 Å into the amorphous SiO₂ from interface 2", "bonds_angstrom": {"Si150": 1.558, "Si176": 1.678}, "bond_angles_degrees": [121], "iao_charge": -0.86, "size_check_eV": 0.0}], "near_atoms_angstrom": {"Si150": [0.0, 0.0, 0.0], "O254": [-0.69, 0.92, 1.04], "O210": [0.76, 0.57, -1.23], "O242": [0.01, -1.55, 0.13], "Si176": [0.69, -2.52, -1.06], "Si168": [-0.13, 2.03, 2.16], "Si172": [2.31, 1.02, -1.61], "O272": [1.46, 2.04, 1.94], "O253": [-0.1, -2.16, -2.39], "O270": [2.24, -2.13, -1.05], "O206": [-2.66, -1.72, 0.91], "O200": [3.27, 0.2, -0.63], "O268": [2.31, 2.6, -1.35], "Si160": [3.53, -1.4, -0.42], "O227": [-0.57, 1.41, 3.55], "O238": [-0.71, 3.48, 1.81], "O203": [-0.21, -0.14, -4.0]}, "PBEsol's initial-state changes of the near atoms' lines, with no hole, eV": {"Si150 2p": 3.03, "O254 1s": 2.34, "O210 1s": 2.32, "O242 1s": 2.44, "Si176 2p": 1.31, "Si168 2p": 1.11, "Si172 2p": 1.24, "O272 1s": 0.95, "O253 1s": 0.98, "O270 1s": 1.07, "O206 1s": 0.59, "O200 1s": 1.04, "O268 1s": 0.88, "Si160 2p": 0.84, "O227 1s": 0.72, "O238 1s": 0.82, "O203 1s": 0.63}}, {"charge": "0", "net_spin_moment_mu_B": 1, "hirshfeld_spins_in_dft's_HSE06": {"Si150": 0.69}, "Fermi levels at which our DFT code's HSE06 has it lowest of the charges that stayed at the defect, in eV over the valence edge of Si where that layer comes nearest, in a gap of 1.13 eV": [0.01, 1.13], "place": "4.8 Å into the amorphous SiO₂ from interface 2", "atoms_with_a_hole": [{"atom": "Si150", "which": "0.0 Å from the defect's centre", "place": "4.8 Å into the amorphous SiO₂ from interface 2", "bonds_angstrom": {"O254": 1.61, "O210": 1.625, "O242": 1.639}, "bond_angles_degrees": [104, 109, 111], "iao_charge": 1.4, "size_check_eV": 0.0}, {"atom": "O242", "which": "1.6 Å from the defect's centre", "place": "4.4 Å into the amorphous SiO₂ from interface 2", "bonds_angstrom": {"Si176": 1.617, "Si150": 1.639}, "bond_angles_degrees": [120], "iao_charge": -0.92, "O 1s shift, eV": {"HSE06": -0.49}, "change_eV": {"HSE06": -0.11}, "size_check_eV": 0.0}], "near_atoms_angstrom": {"Si150": [0.0, 0.0, 0.0], "O254": [-0.12, 0.9, 1.33], "O210": [1.19, 0.53, -0.96], "O242": [0.46, -1.52, 0.41], "Si176": [1.17, -2.48, -0.68], "O206": [-2.16, -1.75, 1.26], "O253": [0.46, -2.22, -2.09], "Si168": [0.42, 1.95, 2.41], "Si172": [2.71, 0.99, -1.24], "O270": [2.75, -2.18, -0.69], "O272": [2.02, 2.07, 2.29], "O203": [0.3, -0.15, -3.7], "O200": [3.75, 0.19, -0.3], "O230": [-1.07, 2.06, -2.99], "Si180": [-3.56, -1.07, 0.81], "O222": [-3.58, 0.5, 1.2], "O268": [2.78, 2.58, -0.99]}, "PBEsol's initial-state changes of the near atoms' lines, with no hole, eV": {"Si150 2p": 0.3, "O254 1s": 0.08, "O210 1s": 0.07, "O242 1s": 0.1, "Si176 2p": 0.02, "O206 1s": 0.01, "O253 1s": 0.01, "Si168 2p": 0.02, "Si172 2p": 0.02, "O270 1s": 0.01, "O272 1s": 0.01, "O203 1s": -0.01, "O200 1s": 0.01, "O230 1s": -0.01, "Si180 2p": 0.0, "O222 1s": 0.0, "O268 1s": 0.01}}], "median minutes for one hole on 32 CPUs, with each functional starting from the last one's orbitals": {"PBEsol": 5.7, "r²SCAN": 6.9, "HSE06": 21.4}, "run_times": ["single points of the ground state in VASP, in PBEsol, then r²SCAN, then HSE06, 3 runs (272 to 273 atoms): 3,846 to 5,400 s each on 32 vCPUs (AMD EPYC).", "single points with a core hole in VASP, in PBEsol, then r²SCAN, then HSE06, 12 runs (272 to 273 atoms): 1,648 to 34,587 s each on 32 vCPUs (AMD EPYC, Intel Xeon).", "single points with a core hole in VASP, in PBEsol, then r²SCAN (272 atoms): 2,128 s on 32 vCPUs (AMD EPYC)."]}